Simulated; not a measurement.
{"what": "The passage of one Cl atom through monolayer 1H-WSe₂ with one Se vacancy in the upper face.", "series": ["Non-metal atoms through monolayer 1H-WSe₂ with one Se vacancy in the upper face (the atom changes)", "Cl atoms through openings in monolayer 1H-WSe₂ (the opening changes)", "Cl atoms through sheets with one chalcogen vacancy in the upper face (the sheet changes)"], "method": "Plane-wave PAW DFT in VASP 6.6.1, with Gaussian smearing of 0.01 eV, and a correction of the energy for the cell's dipole. Structures, and every value that names no other method, are from r²SCAN+rVV10 on Γ alone, at its own lattice constant. Structures, paths and vibrations are on quicker settings (450 eV, coarser grids and softer datasets), and the values under energies are single points at 500 eV. At each minimum and top the next lower total moment was tried too. So was the next higher, if the free guest and the empty sheet have that much, if moments were opposed, or if the gap for turning a spin was under 1.2 eV. Where a low-lying state had two or more unpaired electrons on separate atoms, one start with those opposed was tried as well. The values of HSE06+D3(BJ), rev-vdW-DF2, RPBE+D3(0) are single points at those structures, from r²SCAN+rVV10's lowest spin state and any of another total within 0.4 eV, and not their own minima or saddles. D3 is added by the library dftd3, with no three-body term. Each value under energies includes the change that r²SCAN+rVV10 gave on a shifted 2×2 k-mesh. The periodic cell is neutral, with one guest, and the sheet free-standing, with no substrate or field. Spin is collinear, with no spin–orbit coupling. Energies are static, with no zero-point or thermal terms, except where they say so.", "search": "The learned potential PET-MAD-S 1.6 proposed the structures: it dropped the atom on up to ten spots of each face (or of one, where they're alike) and put it at 16 random places in the sheet, all within 2.5 Å of the defect's middle, and relaxed 14 ways through, of which 3 had their minima relaxed in DFT. The minima and tops given here were then relaxed in r²SCAN+rVV10, with every atom free and the cell fixed, by our own optimiser. A hop's images were roughly relaxed across it, each with a spring to its proposed place, and its saddle was then converged with no spring. A saddle's order was tested only in the guest's own vibrations. The atom was also dropped into the widest channel in r²SCAN+rVV10 itself, and straight over the potential's best landing if that lay within the sheet and no other drop had reached it. The path is the lowest over all those hops, which may be joined through copies by symmetry. Hops that looked far lower than the highest weren't climbed. No path was tried on which the atom stays behind in place of one of the sheet's, or carries one away, so a lower route may exist.", "lab_check": "This kind missed its only measured barrier: r²SCAN+rVV10 gives 4.2 eV for H through flat graphene, four times the 1.0 eV that one lab infers for it (Sun et al., arXiv:1912.09220), perhaps of another process. H's binding to graphene is within 3% of a value inferred from its lifetime on graphite, and Si's bond in graphene's vacancy within 4% of its imaged length. Six of seven observed sites or moments are right. The exception is H on h-BN, which is seen on B in a thin film, and here rests unbonded. Nothing is checked for the chalcogenides, or for a barrier at a defect.", "known_errors": "The search can miss a lower path or minimum. Two random cases that were searched again, harder and from another seed, gave the same within 1 meV, which is too few to say how often. The cell's size is still untested for atoms. The other functionals are at the main one's lattice constant, so part of their spread is strain. In graphene and h-BN, RPBE gains about 0.8 eV for each Å by which the sheet's bonds lengthen in all, which can be most of a low barrier, and rev-vdW-DF2 a third of that. ", "definitions": "A minimum counts if the guest has pulled none of the sheet's atoms from its place and lies within 3.3 Å of the defect's axis, or else only where no other was found. A landing is the lowest such one that an atom dropped from that side relaxed into, which can lie within the sheet, or any lower one on the paths at over 2.2 Å from the middle on that side, if the way from there has the same top, or one that it slides on into, over humps of under 0.1 eV. A barrier is the path's top over that landing, so it leaves out the energy to get away again afterwards. The binding energy is the free atom's and the empty sheet's, less that of the deepest minimum that counts, which needn't lie on the path. A height is over the sheet's middle plane, as that lies about the atom.", "empty_sheet": {"cell": "W27Se53", "lattice_constant_A": 3.304, "faces_are_alike": false, "widest_straight_channel_radius_to_the_nuclei_A": 1.82, "cell_moment_muB": 0, "gap_between_the_cells_levels_at_Γ_eV": {"r²SCAN+rVV10": 1.35, "HSE06+D3(BJ)": 1.74}, "about": "It was relaxed from the lowest form that an earlier search, in our DFT code, had found from starts near the plain cut. One whose atoms have hopped to other sites could be lower.", "largest_move_as_the_opening_relaxed_A": 0.2}, "free_atom_moment_muB": {"r²SCAN+rVV10": 1.0, "HSE06+D3(BJ)": 1.0, "rev-vdW-DF2": 1.0, "RPBE+D3(0)": 1.0}, "outcome": "In r²SCAN+rVV10 the top lies 4.1 eV over the free atom, so a landed atom leaves the sheet more easily than it passes, unless leaving has as high a barrier, which wasn't calculated. From above the atom first stopped at a height of 1.7 Å, but a way with no hump of over 0.1 eV leads on from there to a minimum that is 0.12 eV lower, in r²SCAN+rVV10 on the quicker settings. So that minimum is taken as the landing.", "energies": {"barrier_from_above_eV": {"r²SCAN+rVV10": 7.08, "HSE06+D3(BJ)": 7.25, "rev-vdW-DF2": 6.62, "RPBE+D3(0)": 6.72}, "barrier_from_below_eV": {"r²SCAN+rVV10": 5.1, "HSE06+D3(BJ)": 4.97, "rev-vdW-DF2": 4.84, "RPBE+D3(0)": 5.25}, "binding_energy_eV": {"r²SCAN+rVV10": 2.99, "HSE06+D3(BJ)": 3.28, "rev-vdW-DF2": 2.97, "RPBE+D3(0)": 2.56}, "top_over_the_free_atom_eV": {"r²SCAN+rVV10": 4.09, "HSE06+D3(BJ)": 3.97, "rev-vdW-DF2": 3.64, "RPBE+D3(0)": 4.17}, "deepest_minimum_over_half_a_molecule_of_Cl₂_eV": {"r²SCAN+rVV10": -1.7, "HSE06+D3(BJ)": -1.96, "rev-vdW-DF2": -1.55, "RPBE+D3(0)": -1.26}, "top_over_half_a_molecule_of_Cl₂_eV": {"r²SCAN+rVV10": 5.38, "HSE06+D3(BJ)": 5.29, "rev-vdW-DF2": 5.06, "RPBE+D3(0)": 5.47}, "deepest_minimum_over_an_adatom_on_the_perfect_sheet_eV": {"r²SCAN+rVV10": -2.03, "HSE06+D3(BJ)": -2.34, "rev-vdW-DF2": -1.81, "RPBE+D3(0)": -1.5}, "top_over_an_adatom_on_the_perfect_sheet_eV": {"r²SCAN+rVV10": 5.05, "HSE06+D3(BJ)": 4.91, "rev-vdW-DF2": 4.8, "RPBE+D3(0)": 5.22}}, "agreement": {"barrier_from_above": "The 4 functionals span 0.63 eV (9% of r²SCAN+rVV10's value), and agree on the sign.", "binding_energy": "The 4 functionals span 0.72 eV (24% of r²SCAN+rVV10's value), and agree on the sign.", "top_over_the_free_atom": "The 4 functionals span 0.53 eV (13% of r²SCAN+rVV10's value), and agree on the sign."}, "the_guest's_vibrations_per_cm": {"about": "Harmonic, and negative where imaginary. The sheet is held still, so the top's lowest, which is taken as the one along the path, can be real. Those under about 100, or 200 for H, are within the noise.", "at_the_landing_from_above": [191, 217, 266], "at_the_top": [165, 215, 412]}, "what_zero_point_energy_would_add_to_the_barrier_eV": 0.0, "rates": {"about": "Passages a second of an atom at the upper landing, by harmonic transition-state theory with no tunnelling: the prefactor times exp(−barrier/kT). The prefactor has only the guest's own vibrations and zero-point energy, with the sheet held still and soft or imaginary modes taken as at least 50 cm⁻¹, so it's rough, by a factor of ten or more. It leaves out getting away on the far side, and the atom's leaving, pairing or etching the sheet by easier ways.", "at_25_C": {"log10_of_the_prefactor_per_s": 12.5, "log10_of_the_rate_per_s": {"r²SCAN+rVV10": -107.1, "HSE06+D3(BJ)": -110.0, "rev-vdW-DF2": -99.4, "RPBE+D3(0)": -101.0}, "spread_in_decades": 10.6}, "at_400_C": {"log10_of_the_prefactor_per_s": 12.6, "log10_of_the_rate_per_s": {"r²SCAN+rVV10": -40.4, "HSE06+D3(BJ)": -41.7, "rev-vdW-DF2": -37.0, "RPBE+D3(0)": -37.7}, "spread_in_decades": 4.7}}, "landing_from_above": {"height_A": 1.56, "nearest_neighbours_A": {"W": [2.48, 2.52, 2.53]}, "moment_in_the_guest's_paw_sphere_muB": 0.03, "guest_bader_charge_e": -0.58, "largest_move_of_a_sheet_atom_A": 0.22, "cell_moment_muB": {"r²SCAN+rVV10": 1.0, "HSE06+D3(BJ)": 1.0, "rev-vdW-DF2": 1.0, "RPBE+D3(0)": 1.0}, "largest_opposed_moments_in_the_atoms'_spheres_muB": {"r²SCAN+rVV10": [0.33, -0.09], "HSE06+D3(BJ)": [0.42, -0.14]}, "gap_between_the_cells_levels_at_Γ_eV": {"r²SCAN+rVV10": 0.15, "HSE06+D3(BJ)": 0.52}}, "landing_from_below": {"height_A": -4.17, "nearest_neighbours_A": {"Se": [2.59]}, "moment_in_the_guest's_paw_sphere_muB": 0.33, "guest_bader_charge_e": -0.44, "largest_move_of_a_sheet_atom_A": 0.08, "cell_moment_muB": {"r²SCAN+rVV10": 1.0, "HSE06+D3(BJ)": 1.0, "rev-vdW-DF2": 1.0, "RPBE+D3(0)": 1.0}, "gap_between_the_cells_levels_at_Γ_eV": {"r²SCAN+rVV10": 0.55, "HSE06+D3(BJ)": 0.93}}, "top_of_the_path": {"height_A": -1.62, "nearest_neighbours_A": {"W": [2.32, 2.52]}, "moment_in_the_guest's_paw_sphere_muB": 0.08, "guest_bader_charge_e": -0.57, "largest_move_of_a_sheet_atom_A": 1.59, "sheet_bonds_opened": ["Se–W from 2.50 to 4.56 Å"], "cell_moment_muB": {"r²SCAN+rVV10": 1.0, "HSE06+D3(BJ)": 1.0, "rev-vdW-DF2": 1.0, "RPBE+D3(0)": 1.0}, "gap_between_the_cells_levels_at_Γ_eV": {"r²SCAN+rVV10": 0.5, "HSE06+D3(BJ)": 0.91}, "energy_of_deforming_the_sheet_alone_eV": 6.11}, "path": {"about": "From above to below, in r²SCAN+rVV10 on the quicker settings and the coarser mesh. Energies count from the landing from above, and the images' include the smearing's entropy. Images are only roughly relaxed, on springs, and can lie a few per cent over a saddle. Of two humps in a hop that mirror each other only one was climbed.", "steps": [{"minimum_eV": 0.0, "height_A": 1.56, "nearest_neighbours_A": {"W": [2.48, 2.52, 2.53]}}, {"hop": "climbed", "top_eV": 7.08, "images_height_A": [1.56, 1.28, 1.0, 0.6, 0.09, -0.44, -0.95, -1.42, -1.62, -2.1, -2.48, -2.87, -3.34, -3.65, -3.96, -4.11, -4.08, -4.08, -4.17], "images_eV": [0.0, 0.74, 2.39, 3.99, 4.97, 5.82, 6.52, 7.02, 7.08, 6.57, 5.66, 5.19, 4.48, 3.37, 2.38, 2.14, 2.18, 2.14, 2.07], "images_cell_moment_muB": [1.0, 1.0, 1.0, 1.0, 1.0, 1.0, 1.0, 1.0, 1.0, 1.0, 1.0, 1.0, 1.0, 1.0, 1.0, 1.0, 1.0, 1.0, 1.0]}, {"minimum_eV": 2.07, "height_A": -4.17, "nearest_neighbours_A": {"Se": [2.59]}}], "crosses_this_far_from_the_axis_A": 0.6, "higher_paths_tops_eV": [7.1, 8.77]}, "structures": {"about": "Cartesian positions in Å, from r²SCAN+rVV10, of the guest and then of 24 of the sheet's atoms about its way.", "cell": [[14.869, 8.585, 0.0], [-14.869, 8.585, 0.0], [0.0, 0.0, 17.0]], "empty": ["W 3.27 -1.89 -0.04", "W 1.53 0.89 -0.10", "Se 3.18 0.00 1.61", "Se 3.29 0.02 -1.70", "W 4.93 0.96 0.00", "W -1.53 0.89 -0.10", "Se 0.00 0.00 -1.87", "W -3.29 3.79 0.00", "Se -1.59 2.75 1.61", "Se -1.66 2.84 -1.70", "W 0.00 3.77 -0.04", "Se 1.59 2.75 1.61", "Se 1.66 2.84 -1.70", "Se 0.00 5.67 1.66", "W 3.29 3.79 0.00", "W -3.27 -1.89 -0.04", "Se -1.59 -2.76 1.61", "Se -1.62 -2.86 -1.70", "W 0.00 -1.77 -0.10", "Se 1.59 -2.76 1.61", "Se 1.62 -2.86 -1.70", "W -4.93 0.96 0.00", "Se -3.18 0.00 1.61", "Se -3.29 0.02 -1.70"], "landing_from_above": ["Cl 0.00 0.01 1.55", "W 3.29 -1.90 -0.01", "W 1.67 0.96 -0.01", "Se 3.29 0.00 1.67", "Se 3.30 0.01 -1.67", "W 4.94 0.95 0.01", "W -1.69 1.01 -0.03", "Se -0.02 -0.01 -1.65", "W -3.29 3.82 0.00", "Se -1.65 2.87 1.68", "Se -1.66 2.88 -1.69", "W 0.00 3.80 0.00", "Se 1.65 2.85 1.67", "Se 1.66 2.85 -1.67", "Se 0.00 5.71 1.66", "W 3.29 3.81 0.01", "W -3.30 -1.90 -0.01", "Se -1.64 -2.86 1.65", "Se -1.65 -2.87 -1.68", "W 0.03 -1.97 -0.03", "Se 1.66 -2.86 1.67", "Se 1.66 -2.88 -1.69", "W -4.95 0.96 0.00", "Se -3.30 0.01 1.66", "Se -3.31 0.01 -1.67"], "landing_from_below": ["Cl 0.00 0.92 -4.21", "W 3.26 -1.89 -0.04", "W 1.57 0.92 -0.11", "Se 3.19 0.01 1.61", "Se 3.30 0.02 -1.71", "W 4.93 0.95 0.00", "W -1.57 0.92 -0.11", "Se 0.00 0.02 -1.79", "W -3.29 3.80 0.01", "Se -1.60 2.77 1.62", "Se -1.67 2.85 -1.71", "W 0.00 3.77 -0.04", "Se 1.60 2.77 1.62", "Se 1.67 2.85 -1.71", "Se 0.00 5.67 1.65", "W 3.29 3.80 0.01", "W -3.26 -1.89 -0.04", "Se -1.59 -2.77 1.62", "Se -1.63 -2.87 -1.70", "W 0.00 -1.83 -0.09", "Se 1.59 -2.77 1.62", "Se 1.63 -2.87 -1.70", "W -4.93 0.95 0.00", "Se -3.19 0.01 1.62", "Se -3.30 0.02 -1.71"], "top_of_the_path": ["Cl -0.50 0.78 -1.76", "W 3.41 -2.00 -0.19", "W 1.71 0.55 -0.58", "Se 3.15 -0.08 1.39", "Se 3.66 -0.09 -1.91", "W 4.99 0.94 -0.05", "W -1.98 1.27 -0.03", "Se 0.98 -0.87 -2.76", "W -3.41 3.94 0.12", "Se -1.72 2.97 1.75", "Se -1.93 3.15 -1.70", "W -0.20 3.85 -0.07", "Se 1.42 2.43 1.28", "Se 1.57 2.87 -1.81", "Se -0.03 5.68 1.69", "W 3.21 3.74 -0.06", "W -3.27 -1.75 -0.06", "Se -1.38 -2.57 1.42", "Se -1.63 -2.81 -1.79", "W 0.33 -1.97 -0.44", "Se 1.70 -2.79 1.48", "Se 1.92 -3.20 -1.88", "W -5.02 0.97 0.10", "Se -3.29 0.04 1.72", "Se -3.48 0.13 -1.70"]}, "run_times": ["r²SCAN+rVV10 relaxations of the perfect sheet's unit in VASP, at eight lattice constants (3 atoms): 619 s on 32 vCPUs (AMD EPYC).", "r²SCAN+rVV10 relaxation in VASP, with any trials of other spin states, 12 runs (80 to 81 atoms): 667 to 10,474 s each on 32 vCPUs (AMD EPYC, Intel Xeon).", "a search for resting places and paths, by the learned potential PET-MAD-S 1.6 (81 atoms): 954 s on 8 vCPUs (Intel Xeon).", "r²SCAN+rVV10 relaxation of one image across its path, in VASP, 60 runs (81 atoms): 2,331 to 13,867 s each on 16 vCPUs (AMD EPYC, Intel Xeon).", "r²SCAN+rVV10 search for a saddle in VASP, with the guest's vibrations and any trials of other spin states there, 4 runs (81 atoms): 3,765 to 5,956 s each on 32 vCPUs (AMD EPYC).", "single points in VASP, with any trials of other spin states, by r²SCAN+rVV10, rev-vdW-DF2, RPBE+D3(0), 5 runs (1 to 81 atoms): 777 to 19,173 s each on 16 vCPUs (AMD EPYC, Intel Xeon).", "single points in VASP, with any trials of other spin states, by r²SCAN+rVV10, HSE06+D3(BJ), 4 runs (80 to 81 atoms): 3,101 to 5,831 s each on 32 vCPUs (AMD EPYC, Intel Xeon).", "single points in VASP, with any trials of other spin states, by r²SCAN+rVV10 (80 atoms): 4,604 s on 16 vCPUs (AMD EPYC).", "the guest's vibrations by finite differences, in r²SCAN+rVV10, in VASP (81 atoms): 5,155 s on 16 vCPUs (Intel Xeon).", "single points of the free guest in VASP, with no result as it ran out of memory: 383 s on 8 vCPUs (Intel Xeon).", "single points in VASP, with any trials of other spin states, by r²SCAN+rVV10, HSE06+D3(BJ), 2 runs (1 to 2 atoms): 269 to 726 s each on 8 vCPUs (AMD EPYC).", "single points in VASP, with any trials of other spin states, by r²SCAN+rVV10 (1 atoms): 139 s on 8 vCPUs (AMD EPYC).", "r²SCAN+rVV10 relaxation in VASP, with any trials of other spin states (2 atoms): 203 s on 8 vCPUs (Intel Xeon).", "single points in VASP, with any trials of other spin states, by r²SCAN+rVV10, rev-vdW-DF2, RPBE+D3(0) (2 atoms): 300 s on 8 vCPUs (AMD EPYC)."]}